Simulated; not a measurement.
{"formula": "Sr2CoWO6", "space_group": "P-1", "property": "band gap and magnetic moments under pressure", "method": {"name": "r²SCAN+U (U = 2.3 eV on Co and 3 eV on W), from cells of slightly less and more volume with the shape and atoms relaxed, at 0 K", "program": "dft", "known_error": "In our tests of r²SCAN on nine mostly stiff crystals without moments, the gap's dE/d ln V was on average 1.0 eV from the measured one and its dE/dP 7 meV per GPa, though a soft crystal's error per GPa can be many times that, and those tests say nothing of a magnet's slopes."}, "notes": ["The slopes leave out spin–orbit coupling, which can change them.", "The remaining notes are on the crystal's structure and ground state.", "The crystal's structure is within 0.1 Å of space group C2/m.", "In our tests on oxides, the gap in r²SCAN with a U missed measured ones by 0.5 eV on average, and was about as often too wide as too narrow.", "r²SCAN+U can choose the wrong magnetic order, or give one to a crystal that really has none.", "With a U, an order of the d orbitals can distort a crystal far more than it really does."], "caution": "The crystal's structure or ground state is in some doubt; see the notes after the results.", "structure": {"cell": {"a": 5.595, "b": 5.601, "c": 5.607, "alpha": 119.5, "beta": 90.37, "gamma": 119.93}, "sites": [["Sr", "2i", 0.2517, 0.4986, 0.7463], ["Co", "1a", 0, 0, 0], ["W", "1f", 0.5, 0, 0.5], ["O", "2i", 0.2243, 0.9924, 0.7031], ["O", "2i", 0.2674, 0.9499, 0.2039], ["O", "2i", 0.2888, 0.5213, 0.2874]], "relaxed_in": "r²SCAN+U (U = 2.3 eV on Co and 3 eV on W)", "starting_structure": "a calculated one from the Materials Project"}, "values": {"gap_slope_with_pressure_meV_per_GPa": -27.5, "gap_slope_with_log_volume_eV": 4.11, "least_direct_gap_slope_with_log_volume_eV": 3.69, "log_moment_slope_with_log_volume": 0.0, "hydrostatic_bulk_modulus_GPa": 149}, "ground_state": {"method": "r²SCAN+U", "program": "dft", "energy_above_hull_meV_per_atom": 0, "band_gap_eV": 2.53, "band_gap_with_spin_orbit_eV": 2.51, "magnetic_order": "antiferromagnetic"}, "notes_on_the_results": {"notes": ["With 2% less and more volume (steps of 0.02 in ln V), and the shape and atoms relaxed, in the same magnetic order, the pressure changes by +3.11 and −2.86 GPa, which is a bulk modulus of 149 GPa. Each 1% of volume changes a by 0.40%, b by 0.28% and c by 0.39%, and the angles too.", "The r²SCAN+U gap changes by −82 meV when squeezed and by +82 meV when stretched, so dE/d ln V is 4.11 eV and dE/dP is −27.5 meV per GPa.", "The least direct gap changes by −73 meV when squeezed and by +74 meV when stretched, so its dE/d ln V is 3.69 eV and its dE/dP is −24.7 meV per GPa.", "The integral of the spin density's size, which is 0.30 μB per atom, changes by 0.00% when squeezed and by 0.00% when stretched, so d ln m/d ln V is 0.00.", "The remaining notes are on the crystal's structure and ground state.", "The crystal's relaxation began in space group I4/m with 10 atoms in the primitive cell, and didn't keep that symmetry."]}, "run_times": {"this_property": ["r²SCAN+U relaxation in a fixed cell, 11 runs (20 atoms, 168 k-points, spin-polarised): from 34 s (1 step) to 2.3 min (5 steps) on 16 vCPUs (AMD EPYC), summing to 18 min.", "r²SCAN+U single point with band energies, 3 runs (20 atoms, 168 k-points, spin-polarised): from 25 s to 48 s (both of those: bands at 95 k-points) on 16 vCPUs (AMD EPYC), summing to 1.8 min.", "Together these used 5.2 vCPU-hours."]}}